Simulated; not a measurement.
{"formula": "Al2TeO6", "space_group": "P321", "property": "electric field gradients and quadrupole couplings", "method": {"name": "r²SCAN", "program": "dft", "known_error": "In our tests on 74 crystals, 83 quadrupole couplings of various elements lay typically 10% from the measured ones, and within 25% four times in five, though small ones can be far off."}, "notes": ["The gradients are for atoms at rest. Vzz is the tensor's principal value of largest size. A coupling is the size of eQVzz/h, for the isotope's tabulated quadrupole moment Q (Stone, IAEA, INDC(NDS)-0833, 2021). A site's number counts its element's sites in the structure's order.", "Spin–orbit coupling is left out, which can move the gradients at and beside Te. In our tests it moved some heavy elements' by next to nothing, and Bi's in Bi₂Se₃ by over half.", "The remaining notes are on the crystal's structure and ground state.", "The gap in r²SCAN is typically 20 to 30% too narrow, by our tests."], "caution": "Some of these results are doubtful; see the notes after them.", "structure": {"cell": {"a": 8.297, "c": 4.35}, "sites": [["Al", "3e", 0.3576, 0, 0], ["Al", "3f", 0.6928, 0, 0.5], ["Te", "1a", 0, 0, 0], ["Te", "2d", "1/3", "2/3", 0.4903], ["O", "6g", 0.1028, 0.2245, 0.2329], ["O", "6g", 0.1092, 0.5703, 0.2541], ["O", "6g", 0.2174, 0.4418, 0.7274]], "relaxed_in": "r²SCAN", "starting_structure": "a guess, made by putting other elements into another crystal's structure, and relaxing or resizing it with learned potentials"}, "values": {"sites": {"Al1": {"Vzz_1e21_V_per_m2": 0.79, "asymmetry": 0.02, "Vzz_axis": "at 83° to its shortest bond (to O)", "isotope": "27Al", "quadrupole_coupling_size_MHz": 2.81, "highest_NQR_line_MHz": 0.842}, "Al2": {"Vzz_1e21_V_per_m2": -0.71, "asymmetry": 0.92, "Vzz_axis": "at 70° to its shortest bond (to O)", "isotope": "27Al", "quadrupole_coupling_size_MHz": 2.53, "highest_NQR_line_MHz": 0.679}, "Te1": {"Vzz_1e21_V_per_m2": 2.7, "asymmetry": 0.0}, "Te2": {"Vzz_1e21_V_per_m2": 2.09, "asymmetry": 0.0}, "O1": {"Vzz_1e21_V_per_m2": -10.5, "asymmetry": 0.9, "isotope": "17O", "quadrupole_coupling_size_MHz": 6.53, "highest_NQR_line_MHz": 1.76}, "O2": {"Vzz_1e21_V_per_m2": -10.8, "asymmetry": 0.99, "isotope": "17O", "quadrupole_coupling_size_MHz": 6.69, "highest_NQR_line_MHz": 1.77}, "O3": {"Vzz_1e21_V_per_m2": -10.9, "asymmetry": 0.94, "isotope": "17O", "quadrupole_coupling_size_MHz": 6.76, "highest_NQR_line_MHz": 1.81}}}, "ground_state": {"method": "r²SCAN", "program": "dft", "energy_above_hull_meV_per_atom": 66, "magnetic_order": "none"}, "notes_on_the_results": {"notes": ["By Löwdin's projections, Al1's p orbital along the axis of Vzz holds 0.42 electrons, and the two across it 0.41 each on average; Al2's p orbital along the axis of Vzz holds 0.42 electrons, and the two across it 0.42 each on average. These counts move charge from anions to cations, so they compare only between sites with like neighbours, and to about 0.03 electron. In our tests an imbalance of under 0.2 electron followed the gradient poorly.", "Where the asymmetry is near 1, Vzz's sign and axis say little.", "The remaining notes are on the crystal's structure and ground state.", "The crystal lies 66 meV per atom above another structure of this formula, one built by analogy with a form of Ga₂TeO₆, in space group P4_2/mnm."]}, "run_times": {"this_property": ["r²SCAN single point with electric field gradients (27 atoms, 180 k-points): 27 s on 4 vCPUs (AMD EPYC).", "r²SCAN single point (27 atoms, 180 k-points): 36 s on 4 vCPUs (AMD EPYC).", "Together these used 4.2 vCPU-minutes."]}}